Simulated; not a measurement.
{"formula": "La2FeCrO6", "space_group": "P2_1/c", "property": "effective masses", "method": {"name": "r²SCAN+U without spin–orbit coupling or phonons, as the bare bands' conductivity masses, averaged over each edge's carriers at 300 K", "program": "The DFT code and BoltzTraP2 26.3.1"}, "notes": ["A carrier's mass is the harmonic mean over directions.", "The distance to the next band is the least at one k-point, among the states within 0.1 eV of the edge.", "A density-of-states mass is that of one band with both spins which would hold as many carriers.", "The moments are held in their order, which a real crystal may have lost at 300 K. Another order, even of nearly the same energy, can halve or double a heavy mass.", "These masses can depend strongly on the U, and with the same U two codes differed by a quarter in one of our tests. Real carriers in such a crystal may hop as small polarons, which are left out.", "Coordinates of k are in the reciprocal axes of the conventional cell.", "The remaining notes are on the crystal's structure and ground state.", "In our tests on oxides, the gap in r²SCAN with a U missed measured ones by 0.5 eV on average, and was about as often too wide as too narrow.", "r²SCAN+U can choose the wrong magnetic order, or give one to a crystal that really has none."], "caution": "Some of these results are doubtful; see the notes after them.", "structure": {"cell": {"a": 5.539, "b": 5.546, "c": 9.59, "beta": 125.31}, "sites": [["La", "4e", 0.2438, 0.0298, 0.7501], ["Fe", "2a", 0, 0, 0], ["Cr", "2d", 0.5, 0, 0.5], ["O", "4e", 0.1805, 0.2153, 0.4605], ["O", "4e", 0.2454, 0.7194, 0.4605], ["O", "4e", 0.3262, 0.0137, 0.2522]], "relaxed_in": "r²SCAN+U (U = 2.5 eV on Fe and 1 eV on Cr)", "starting_structure": "a calculated one from the Materials Project"}, "values": {"electron_mass_mₑ": 4.0, "electron_masses_by_direction_mₑ": {"at 3° from the normal to the ab plane": 2.8, "along b": 4.8, "at 3° from a": 5.2}, "electron_density_of_states_mass_mₑ": 7.5, "effective_density_of_conduction_states_at_300_K_per_cm3": 5.1e+20, "conduction_bottom_at": "near k = (0.23, 0.22, −0.2)", "distance_to_the_next_conduction_band_of_its_spin_eV": 0.0, "distance_to_the_conduction_bottom_of_the_other_spin_eV": 1.66, "hole_mass_mₑ": 4.9, "hole_masses_by_direction_mₑ": {"along b": 3.9, "at 15° from the normal to the bc plane": 5.2, "at 15° from c": 6.1}, "hole_density_of_states_mass_mₑ": 6.2, "effective_density_of_valence_states_at_300_K_per_cm3": 3.9e+20, "valence_top_at": "zone-boundary point k = (0.5, 0.5, −0.5)", "distance_to_the_next_valence_band_of_its_spin_eV": 0.0, "distance_to_the_valence_top_of_the_other_spin_eV": 0.54}, "ground_state": {"method": "r²SCAN+U", "program": "dft", "energy_above_hull_meV_per_atom": 9, "magnetic_order": "ferrimagnetic"}, "notes_on_the_results": {"notes": ["The conduction band comes within 0.02 eV of its bottom at the zone-boundary point k = (0.5, 0.5, −0.5) too.", "Two bands of one spin meet at the valence top, to within 5 meV."], "on_the_method": {"known_error": "We have no test on magnets or on bands as narrow as its electrons' and holes', whose masses depend strongly on the functional and the U, and whose real carriers often hop as small polarons."}}, "run_times": {"this_property": ["r²SCAN+U single point with band energies, 7 runs (20 atoms, 200 k-points, spin-polarised): from 26 s (bands at 39 k-points) to 68 s (bands at 320 k-points) on 16 vCPUs (AMD EPYC), summing to 5.4 min.", "BoltzTraP2, band interpolation and Boltzmann transport (20 atoms, 12 bands, 630 irreducible k-points): 42 s on 4 vCPUs (Intel Xeon).", "Together these used 89 vCPU-minutes."]}}